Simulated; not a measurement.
{"material": "amorphous Zn₀.₉Hf₀.₁O₁.₁ on 4H-SiC", "family": "amorphous insulators on GaN and silicon carbide", "design": {"channel": "4H-SiC", "host": "Zn", "guest": "Hf", "share": 0.1, "nitrogen": 0}, "what": "one periodic stack of amorphous Zn₀.₉Hf₀.₁O₁.₁ and 4H-SiC(0001), with two interfaces", "formula": "Hf6Zn54C120H24O78Si120", "method": "Quenched from the melt with the learned potential PET-MAD, and partly relaxed in r²SCAN with the channel's inner planes held. The barriers use this stack's line-up, HSE06 edges for the channel, and dielectric-dependent PBE0 edges for the vibrating glass. The channel is two mirrored halves, whose backs are capped with hydrogen and face each other across a gap.", "check_against_measurements": {"summary": "Barriers for holes were compared with 18 photoemission values from three groups, mostly of simple oxides on GaN. A change of insulator within one group's values was 0.63 eV off, against 1.03 eV for predicting no change, but among the metal oxides alone it was hardly better than predicting no change. Barriers for electrons failed the same check (1.6 eV off, no better than no change), and oxynitrides, the interface's own dipole and the other properties are unchecked.", "properties": {"barrier for holes": {"bar": "missed, with an error in a change of 0.63 eV, where 0.5 was allowed and predicting no change gives 1.03", "least_change_taken_as_resolved": "0.65 eV"}}, "failed": {"barrier for electrons": "an error in a change of 1.63 eV, against a bar of 0.50 and 1.60 for predicting no change"}}, "known_limit": "Against 12 measured cases on GaN and SiC, ten of this method's conduction edges were within about 0.8 eV, as often high as low. MgO's was about 3 eV too low, and that of an oxide of Al and Ti 1.5 eV too high. So a change in the barrier for electrons between insulators was no better than predicting none.", "caveats": ["By our own rule, a cell is partly crystallised if its cations' strongest Bragg peak is over half a perfect crystal's. Glassy ones have 0.15 to 0.4 of it, and some lie between.", "The hybrid's gaps of these glasses can miss those of real films by about 2 eV either way. Silica's is 9.9 eV against a measured 8.9 (Afanas'ev and Stesmans, 2000), and MgO's barriers on GaN are 2.3 eV for holes and 0.1 for electrons, against a measured 1.2 and 2.8 (Supardan and colleagues, 2019)."], "quench_ps": 14.7, "partly_crystallised": false, "strongest_bragg_peak_of_the_cations": 0.219, "barriers_ev": {"electrons": -1.412, "holes": 1.654}, "r2scan_gap_at_one_k_point_ev": 1.242, "largest_force_left_ev_angstrom": 0.036, "structure_from_learned_potential": {"lattice_angstrom": [[9.228, 5.328, 0.0], [-9.228, 5.328, 0.0], [0.0, 0.0, 46.607]], "sites_fractional": [["Si", 0.002, 0.5047, 0.5883], ["Si", 0.1671, 0.8401, 0.5901], ["Si", 0.9978, 0.0044, 0.5892], ["Si", 0.1664, 0.3382, 0.5878], ["Si", 0.3352, 0.6731, 0.5877], ["Si", 0.3332, 0.171, 0.5888], ["Si", 0.4998, 0.5048, 0.5882], ["Si", 0.6666, 0.8377, 0.5876], ["Si", 0.4988, 0.008, 0.588], ["Si", 0.6692, 0.3394, 0.5886], ["Si", 0.8328, 0.6701, 0.5877], ["Si", 0.8309, 0.1702, 0.5895], ["C", 0.1679, 0.6723, 0.5753], ["C", 0.3319, 0.0045, 0.5747], ["C", 0.1659, 0.1701, 0.5752], ["C", 0.3338, 0.5047, 0.5745], ["C", 0.5008, 0.8398, 0.5748], ["C", 0.501, 0.3379, 0.5753], ["C", 0.6664, 0.6701, 0.5745], ["C", 0.8327, 0.0042, 0.5749], ["C", 0.6668, 0.1723, 0.5748], ["C", 0.8348, 0.5045, 0.5746], ["C", 0.9993, 0.8374, 0.5754], ["C", 0.999, 0.3363, 0.5751], ["Si", 0.1668, 0.6679, 0.5345], ["Si", 0.3328, 0.0006, 0.5343], ["Si", 0.1663, 0.1669, 0.5344], ["Si", 0.3333, 0.5007, 0.534], ["Si", 0.5001, 0.8346, 0.5341], ["Si", 0.5001, 0.3338, 0.5344], ["Si", 0.6667, 0.6671, 0.534], ["Si", 0.8334, 0.0009, 0.5343], ["Si", 0.6667, 0.1677, 0.5343], ["Si", 0.8335, 0.5006, 0.5341], ["Si", 0.0001, 0.8341, 0.5345], ["Si", 0.9995, 0.3335, 0.5344], ["C", 0.1667, 0.5, 0.5206], ["C", 0.3333, 0.8333, 0.5206], ["C", 0.1667, 1.0, 0.5206], ["C", 0.3333, 0.3333, 0.5206], ["C", 0.5, 0.6667, 0.5206], ["C", 0.5, 0.1667, 0.5206], ["C", 0.6667, 0.5, 0.5206], ["C", 0.8333, 0.8333, 0.5206], ["C", 0.6667, 1.0, 0.5206], ["C", 0.8333, 0.3333, 0.5206], ["C", 0.0, 0.6667, 0.5206], ["C", 0.0, 0.1667, 0.5206], ["Si", 0.1667, 0.5, 0.4799], ["Si", 0.3333, 0.8333, 0.4799], ["Si", 0.1667, 1.0, 0.4799], ["Si", 0.3333, 0.3333, 0.4799], ["Si", 0.5, 0.6667, 0.4799], ["Si", 0.5, 0.1667, 0.4799], ["Si", 0.6667, 0.5, 0.4799], ["Si", 0.8333, 0.8333, 0.4799], ["Si", 0.6667, 1.0, 0.4799], ["Si", 0.8333, 0.3333, 0.4799], ["Si", 0.0, 0.6667, 0.4799], ["Si", 0.0, 0.1667, 0.4799], ["C", 0.1667, 0.6667, 0.4664], ["C", 0.3333, 0.0, 0.4664], ["C", 0.1667, 0.1667, 0.4664], ["C", 0.3333, 0.5, 0.4664], ["C", 0.5, 0.8333, 0.4664], ["C", 0.5, 0.3333, 0.4664], ["C", 0.6667, 0.6667, 0.4664], ["C", 0.8333, 0.0, 0.4664], ["C", 0.6667, 0.1667, 0.4664], ["C", 0.8333, 0.5, 0.4664], ["C", 0.0, 0.8333, 0.4664], ["C", 0.0, 0.3333, 0.4664], ["Si", 0.1667, 0.6667, 0.4259], ["Si", 0.3333, 0.0, 0.4259], ["Si", 0.1667, 0.1667, 0.4259], ["Si", 0.3333, 0.5, 0.4259], ["Si", 0.5, 0.8333, 0.4259], ["Si", 0.5, 0.3333, 0.4259], ["Si", 0.6667, 0.6667, 0.4259], ["Si", 0.8333, 0.0, 0.4259], ["Si", 0.6667, 0.1667, 0.4259], ["Si", 0.8333, 0.5, 0.4259], ["Si", 0.0, 0.8333, 0.4259], ["Si", 0.0, 0.3333, 0.4259], ["C", 1.0, 0.5, 0.4125], ["C", 0.1667, 0.8333, 0.4125], ["C", 0.0, 0.0, 0.4125], ["C", 0.1667, 0.3333, 0.4125], ["C", 0.3333, 0.6667, 0.4125], ["C", 0.3333, 0.1667, 0.4125], ["C", 0.5, 0.5, 0.4125], ["C", 0.6667, 0.8333, 0.4125], ["C", 0.5, 1.0, 0.4125], ["C", 0.6667, 0.3333, 0.4125], ["C", 0.8333, 0.6667, 0.4125], ["C", 0.8333, 0.1667, 0.4125], ["Si", 1.0, 0.5, 0.3719], ["Si", 0.1667, 0.8333, 0.3719], ["Si", 0.0, 0.0, 0.3719], ["Si", 0.1667, 0.3333, 0.3719], ["Si", 0.3333, 0.6667, 0.3719], ["Si", 0.3333, 0.1667, 0.3719], ["Si", 0.5, 0.5, 0.3719], ["Si", 0.6667, 0.8333, 0.3719], ["Si", 0.5, 1.0, 0.3719], ["Si", 0.6667, 0.3333, 0.3719], ["Si", 0.8333, 0.6667, 0.3719], ["Si", 0.8333, 0.1667, 0.3719], ["C", 0.1667, 0.6667, 0.3584], ["C", 0.3333, 0.0, 0.3584], ["C", 0.1667, 0.1667, 0.3584], ["C", 0.3333, 0.5, 0.3584], ["C", 0.5, 0.8333, 0.3584], ["C", 0.5, 0.3333, 0.3584], ["C", 0.6667, 0.6667, 0.3584], ["C", 0.8333, 0.0, 0.3584], ["C", 0.6667, 0.1667, 0.3584], ["C", 0.8333, 0.5, 0.3584], ["C", 0.0, 0.8333, 0.3584], ["C", 0.0, 0.3333, 0.3584], ["H", 0.1667, 0.6667, 0.3354], ["H", 0.3333, 0.0, 0.3354], ["H", 0.1667, 0.1667, 0.3354], ["H", 0.3333, 0.5, 0.3354], ["H", 0.5, 0.8333, 0.3354], ["H", 0.5, 0.3333, 0.3354], ["H", 0.6667, 0.6667, 0.3354], ["H", 0.8333, 0.0, 0.3354], ["H", 0.6667, 0.1667, 0.3354], ["H", 0.8333, 0.5, 0.3354], ["H", 0.0, 0.8333, 0.3354], ["H", 0.0, 0.3333, 0.3354], ["Si", 0.0004, 0.4988, 0.9998], ["Si", 0.1663, 0.834, 0.0007], ["Si", 0.9973, 0.9951, 0.9988], ["Si", 0.1671, 0.3325, 0.9982], ["Si", 0.3318, 0.6634, 0.0008], ["Si", 0.333, 0.1643, 0.0004], ["Si", 0.4997, 0.4959, 0.0003], ["Si", 0.6658, 0.8298, 0.9997], ["Si", 0.4991, 0.9961, 0.0005], ["Si", 0.6675, 0.3332, 0.0007], ["Si", 0.8328, 0.6649, 0.0006], ["Si", 0.8302, 0.1611, 0.9979], ["C", 0.1657, 0.6654, 0.0136], ["C", 0.3334, 0.9989, 0.0139], ["C", 0.1646, 0.1645, 0.0124], ["C", 0.3322, 0.4964, 0.0133], ["C", 0.4997, 0.8299, 0.0136], ["C", 0.5, 0.3306, 0.0136], ["C", 0.6655, 0.6642, 0.0135], ["C", 0.8322, 0.9975, 0.0125], ["C", 0.6673, 0.1655, 0.0129], ["C", 0.834, 0.4985, 0.0136], ["C", 0.9988, 0.8321, 0.0136], ["C", 0.9985, 0.3298, 0.0117], ["Si", 0.1664, 0.6664, 0.0541], ["Si", 0.3334, 0.9999, 0.0542], ["Si", 0.166, 0.1664, 0.0535], ["Si", 0.3329, 0.4991, 0.0539], ["Si", 0.5001, 0.8327, 0.0541], ["Si", 0.5, 0.3328, 0.0542], ["Si", 0.6663, 0.6665, 0.054], ["Si", 0.8332, 0.9998, 0.0535], ["Si", 0.6672, 0.1666, 0.0538], ["Si", 0.8336, 0.4998, 0.0541], ["Si", 0.9997, 0.8335, 0.054], ["Si", 0.9996, 0.3324, 0.0533], ["C", 0.1667, 0.5, 0.0674], ["C", 0.3333, 0.8333, 0.0674], ["C", 0.1667, 1.0, 0.0674], ["C", 0.3333, 0.3333, 0.0674], ["C", 0.5, 0.6667, 0.0674], ["C", 0.5, 0.1667, 0.0674], ["C", 0.6667, 0.5, 0.0674], ["C", 0.8333, 0.8333, 0.0674], ["C", 0.6667, 1.0, 0.0674], ["C", 0.8333, 0.3333, 0.0674], ["C", 0.0, 0.6667, 0.0674], ["C", 0.0, 0.1667, 0.0674], ["Si", 0.1667, 0.5, 0.108], ["Si", 0.3333, 0.8333, 0.108], ["Si", 0.1667, 1.0, 0.108], ["Si", 0.3333, 0.3333, 0.108], ["Si", 0.5, 0.6667, 0.108], ["Si", 0.5, 0.1667, 0.108], ["Si", 0.6667, 0.5, 0.108], ["Si", 0.8333, 0.8333, 0.108], ["Si", 0.6667, 1.0, 0.108], ["Si", 0.8333, 0.3333, 0.108], ["Si", 0.0, 0.6667, 0.108], ["Si", 0.0, 0.1667, 0.108], ["C", 0.1667, 0.6667, 0.1216], ["C", 0.3333, 0.0, 0.1216], ["C", 0.1667, 0.1667, 0.1216], ["C", 0.3333, 0.5, 0.1216], ["C", 0.5, 0.8333, 0.1216], ["C", 0.5, 0.3333, 0.1216], ["C", 0.6667, 0.6667, 0.1216], ["C", 0.8333, 0.0, 0.1216], ["C", 0.6667, 0.1667, 0.1216], ["C", 0.8333, 0.5, 0.1216], ["C", 0.0, 0.8333, 0.1216], ["C", 0.0, 0.3333, 0.1216], ["Si", 0.1667, 0.6667, 0.1621], ["Si", 0.3333, 0.0, 0.1621], ["Si", 0.1667, 0.1667, 0.1621], ["Si", 0.3333, 0.5, 0.1621], ["Si", 0.5, 0.8333, 0.1621], ["Si", 0.5, 0.3333, 0.1621], ["Si", 0.6667, 0.6667, 0.1621], ["Si", 0.8333, 0.0, 0.1621], ["Si", 0.6667, 0.1667, 0.1621], ["Si", 0.8333, 0.5, 0.1621], ["Si", 0.0, 0.8333, 0.1621], ["Si", 0.0, 0.3333, 0.1621], ["C", 1.0, 0.5, 0.1755], ["C", 0.1667, 0.8333, 0.1755], ["C", 0.0, 0.0, 0.1755], ["C", 0.1667, 0.3333, 0.1755], ["C", 0.3333, 0.6667, 0.1755], ["C", 0.3333, 0.1667, 0.1755], ["C", 0.5, 0.5, 0.1755], ["C", 0.6667, 0.8333, 0.1755], ["C", 0.5, 1.0, 0.1755], ["C", 0.6667, 0.3333, 0.1755], ["C", 0.8333, 0.6667, 0.1755], ["C", 0.8333, 0.1667, 0.1755], ["Si", 1.0, 0.5, 0.2161], ["Si", 0.1667, 0.8333, 0.2161], ["Si", 0.0, 0.0, 0.2161], ["Si", 0.1667, 0.3333, 0.2161], ["Si", 0.3333, 0.6667, 0.2161], ["Si", 0.3333, 0.1667, 0.2161], ["Si", 0.5, 0.5, 0.2161], ["Si", 0.6667, 0.8333, 0.2161], ["Si", 0.5, 1.0, 0.2161], ["Si", 0.6667, 0.3333, 0.2161], ["Si", 0.8333, 0.6667, 0.2161], ["Si", 0.8333, 0.1667, 0.2161], ["C", 0.1667, 0.6667, 0.2296], ["C", 0.3333, 0.0, 0.2296], ["C", 0.1667, 0.1667, 0.2296], ["C", 0.3333, 0.5, 0.2296], ["C", 0.5, 0.8333, 0.2296], ["C", 0.5, 0.3333, 0.2296], ["C", 0.6667, 0.6667, 0.2296], ["C", 0.8333, 0.0, 0.2296], ["C", 0.6667, 0.1667, 0.2296], ["C", 0.8333, 0.5, 0.2296], ["C", 0.0, 0.8333, 0.2296], ["C", 0.0, 0.3333, 0.2296], ["H", 0.1667, 0.6667, 0.2526], ["H", 0.3333, 0.0, 0.2526], ["H", 0.1667, 0.1667, 0.2526], ["H", 0.3333, 0.5, 0.2526], ["H", 0.5, 0.8333, 0.2526], ["H", 0.5, 0.3333, 0.2526], ["H", 0.6667, 0.6667, 0.2526], ["H", 0.8333, 0.0, 0.2526], ["H", 0.6667, 0.1667, 0.2526], ["H", 0.8333, 0.5, 0.2526], ["H", 0.0, 0.8333, 0.2526], ["H", 0.0, 0.3333, 0.2526], ["O", 0.6583, 0.0022, 0.6706], ["O", 0.1473, 0.9097, 0.8693], ["Zn", 0.6566, 0.1689, 0.9446], ["O", 0.6389, 0.2288, 0.7389], ["Zn", 0.6988, 0.0969, 0.7515], ["Hf", 0.646, 0.3518, 0.7065], ["O", 0.2457, 0.7841, 0.9131], ["Zn", 0.968, 0.571, 0.7484], ["O", 0.6142, 0.1826, 0.8026], ["Zn", 0.2162, 0.5765, 0.727], ["Hf", 0.67, 0.6854, 0.6518], ["Zn", 0.0672, 0.714, 0.8869], ["Zn", 0.4846, 0.3351, 0.6492], ["O", 0.3721, 0.7515, 0.8584], ["O", 0.8327, 0.6568, 0.9657], ["Zn", 0.5231, 0.7333, 0.7601], ["O", 0.7118, 0.927, 0.8318], ["Zn", 0.4431, 0.5051, 0.7026], ["Zn", 0.7238, 0.09, 0.8133], ["Zn", 0.2465, 0.7115, 0.7908], ["O", 0.1223, 0.2141, 0.7348], ["Zn", 0.2049, 0.4488, 0.929], ["O", 0.0363, 0.5733, 0.8561], ["Zn", 0.9879, 0.3328, 0.6944], ["Zn", 0.6824, 0.5509, 0.7684], ["Zn", 0.1641, 0.2744, 0.8746], ["O", 0.424, 0.7285, 0.7952], ["Zn", 0.5054, 0.2049, 0.7712], ["O", 0.9845, 0.6863, 0.6759], ["O", 0.3448, 0.6764, 0.6232], ["O", 0.1731, 0.0273, 0.6734], ["O", 0.3665, 0.5403, 0.7391], ["Zn", 0.4943, 0.329, 0.9419], ["Zn", 0.3456, 0.3631, 0.8165], ["O", 0.9926, 0.9883, 0.9633], ["O", 0.1678, 0.8524, 0.6247], ["O", 0.6266, 0.9403, 0.9019], ["O", 0.6791, 0.3502, 0.6242], ["Zn", 0.9993, 0.6516, 0.8189], ["O", 0.5011, 0.5128, 0.6238], ["O", 0.8627, 0.1472, 0.775], ["O", 0.3259, 0.6548, 0.9656], ["O", 0.3612, 0.8701, 0.6764], ["Zn", 0.5129, 0.7455, 0.8308], ["O", 0.9131, 0.7845, 0.8323], ["Zn", 0.6638, 0.1697, 0.6498], ["Zn", 0.163, 0.1808, 0.6487], ["Zn", 0.4206, 0.785, 0.8995], ["Hf", 0.2921, 0.5101, 0.652], ["O", 0.005, 0.5051, 0.9641], ["Zn", 0.8849, 0.7896, 0.9355], ["Zn", 0.0138, 0.1941, 0.8163], ["O", 0.1036, 0.4008, 0.8931], ["Zn", 0.5234, 0.9277, 0.7019], ["Zn", 0.4933, 0.8558, 0.6456], ["Zn", 0.8067, 0.8477, 0.8048], ["O", 0.8024, 0.5405, 0.7994], ["Zn", 0.9228, 0.3618, 0.8723], ["O", 0.794, 0.5564, 0.7311], ["Zn", 0.0794, 0.0819, 0.7022], ["O", 0.0067, 0.0162, 0.7966], ["O", 0.6746, 0.513, 0.672], ["O", 0.3104, 0.4388, 0.8517], ["Hf", 0.3136, 0.3169, 0.7539], ["O", 0.3971, 0.5949, 0.9123], ["O", 0.0422, 0.1013, 0.8523], ["O", 0.4855, 0.378, 0.7243], ["Zn", 0.7255, 0.5977, 0.8349], ["O", 0.4844, 0.1328, 0.9212], ["Zn", 0.1587, 0.1513, 0.9455], ["O", 0.1992, 0.8455, 0.8135], ["O", 0.9987, 0.5086, 0.6234], ["O", 0.8229, 0.3625, 0.6809], ["O", 0.1667, 0.7402, 0.7323], ["O", 0.9931, 0.0093, 0.6245], ["O", 0.3345, 0.1777, 0.6241], ["O", 0.013, 0.4216, 0.7324], ["O", 0.6654, 0.8216, 0.9641], ["O", 0.672, 0.3421, 0.9646], ["Zn", 0.8825, 0.7412, 0.7081], ["O", 0.3318, 0.3642, 0.6708], ["O", 0.8143, 0.1474, 0.9623], ["Zn", 0.3829, 0.1728, 0.8898], ["O", 0.8832, 0.6226, 0.9094], ["O", 0.333, 0.1656, 0.9649], ["O", 0.6946, 0.7354, 0.7735], ["O", 0.5012, 0.9935, 0.9658], ["O", 0.206, 0.1669, 0.9053], ["O", 0.4652, 0.082, 0.8637], ["O", 0.5242, 0.2069, 0.675], ["Hf", 0.1174, 0.979, 0.8277], ["Zn", 0.3188, 0.8949, 0.8496], ["Zn", 0.3362, 0.0193, 0.6539], ["O", 0.8589, 0.9069, 0.9074], ["Zn", 0.8433, 0.0372, 0.6537], ["O", 0.6795, 0.4057, 0.849], ["O", 0.7742, 0.3, 0.9021], ["O", 0.3103, 0.1686, 0.8285], ["Zn", 0.7953, 0.3724, 0.8154], ["O", 0.8239, 0.6638, 0.6237], ["Zn", 0.173, 0.7284, 0.6871], ["Zn", 0.023, 0.8656, 0.6501], ["O", 0.1759, 0.5342, 0.6826], ["O", 0.4946, 0.0152, 0.6231], ["O", 0.8329, 0.8324, 0.6746], ["Zn", 0.1684, 0.6721, 0.9468], ["Zn", 0.5121, 0.2269, 0.8336], ["Zn", 0.21, 0.5524, 0.8596], ["O", 0.6139, 0.6692, 0.8568], ["Zn", 0.8438, 0.4999, 0.9431], ["Zn", 0.4697, 0.5196, 0.8814], ["Zn", 0.0338, 0.3575, 0.77], ["Zn", 0.7159, 0.4445, 0.8897], ["Zn", 0.3358, 0.9691, 0.9414], ["O", 0.4998, 0.4898, 0.9652], ["O", 0.3074, 0.1171, 0.7575], ["O", 0.1739, 0.3485, 0.6231], ["Zn", 0.4995, 0.6555, 0.9476], ["O", 0.82, 0.1662, 0.6242], ["O", 0.4914, 0.6564, 0.6733], ["O", 0.0049, 0.1796, 0.6769], ["O", 0.1694, 0.8391, 0.9656], ["O", 0.0022, 0.9149, 0.731], ["Zn", 0.6151, 0.1109, 0.8899], ["O", 0.5167, 0.3887, 0.9016], ["O", 0.6622, 0.8296, 0.6231], ["Zn", 0.1903, 0.9297, 0.741], ["O", 0.0561, 0.5523, 0.7853], ["O", 0.4848, 0.388, 0.7847], ["O", 0.5628, 0.9083, 0.7396], ["O", 0.8905, 0.2717, 0.833], ["Hf", 0.8587, 0.5119, 0.6509], ["Zn", 0.0406, 0.9901, 0.888], ["Zn", 0.9727, 0.047, 0.7572], ["O", 0.1687, 0.3278, 0.9625], ["Zn", 0.7273, 0.8726, 0.8727], ["Zn", 0.7645, 0.9801, 0.9357], ["O", 0.1854, 0.3272, 0.7894]]}, "structure_after_r2scan": {"lattice_angstrom": [[9.228, 5.328, 0.0], [-9.228, 5.328, 0.0], [0.0, 0.0, 46.607]], "sites_fractional": [["Si", 0.002, 0.5028, 0.588], ["Si", 0.1674, 0.8382, 0.5898], ["Si", 0.9979, 0.0027, 0.589], ["Si", 0.1662, 0.3362, 0.5876], ["Si", 0.3349, 0.6707, 0.5876], ["Si", 0.3333, 0.1691, 0.5885], ["Si", 0.4997, 0.503, 0.588], ["Si", 0.667, 0.8356, 0.5875], ["Si", 0.4987, 0.0056, 0.5878], ["Si", 0.669, 0.3372, 0.5882], ["Si", 0.833, 0.6681, 0.5875], ["Si", 0.8312, 0.1685, 0.5891], ["C", 0.168, 0.6708, 0.5753], ["C", 0.3321, 0.0028, 0.5746], ["C", 0.166, 0.1685, 0.5751], ["C", 0.3336, 0.5028, 0.5744], ["C", 0.5009, 0.8378, 0.5748], ["C", 0.5009, 0.3363, 0.5752], ["C", 0.6667, 0.6685, 0.5744], ["C", 0.8328, 0.0025, 0.5749], ["C", 0.6667, 0.1703, 0.5747], ["C", 0.8348, 0.5028, 0.5745], ["C", 0.9995, 0.8358, 0.5755], ["C", 0.9992, 0.3347, 0.5749], ["Si", 0.1669, 0.6676, 0.5344], ["Si", 0.3328, 0.0003, 0.5343], ["Si", 0.1663, 0.1665, 0.5344], ["Si", 0.3333, 0.5003, 0.534], ["Si", 0.5002, 0.8342, 0.5341], ["Si", 0.5001, 0.3336, 0.5343], ["Si", 0.6667, 0.6668, 0.5339], ["Si", 0.8333, 0.0005, 0.5343], ["Si", 0.6667, 0.1674, 0.5342], ["Si", 0.8335, 0.5003, 0.534], ["Si", 0.0, 0.8338, 0.5345], ["Si", 0.9996, 0.3332, 0.5343], ["C", 0.1667, 0.5, 0.5206], ["C", 0.3333, 0.8333, 0.5206], ["C", 0.1667, 1.0, 0.5206], ["C", 0.3333, 0.3333, 0.5206], ["C", 0.5, 0.6667, 0.5206], ["C", 0.5, 0.1667, 0.5206], ["C", 0.6667, 0.5, 0.5206], ["C", 0.8333, 0.8333, 0.5206], ["C", 0.6667, 1.0, 0.5206], ["C", 0.8333, 0.3333, 0.5206], ["C", 0.0, 0.6667, 0.5206], ["C", 0.0, 0.1667, 0.5206], ["Si", 0.1667, 0.5, 0.4799], ["Si", 0.3333, 0.8333, 0.4799], ["Si", 0.1667, 1.0, 0.4799], ["Si", 0.3333, 0.3333, 0.4799], ["Si", 0.5, 0.6667, 0.4799], ["Si", 0.5, 0.1667, 0.4799], ["Si", 0.6667, 0.5, 0.4799], ["Si", 0.8333, 0.8333, 0.4799], ["Si", 0.6667, 1.0, 0.4799], ["Si", 0.8333, 0.3333, 0.4799], ["Si", 0.0, 0.6667, 0.4799], ["Si", 0.0, 0.1667, 0.4799], ["C", 0.1667, 0.6667, 0.4664], ["C", 0.3333, 0.0, 0.4664], ["C", 0.1667, 0.1667, 0.4664], ["C", 0.3333, 0.5, 0.4664], ["C", 0.5, 0.8333, 0.4664], ["C", 0.5, 0.3333, 0.4664], ["C", 0.6667, 0.6667, 0.4664], ["C", 0.8333, 0.0, 0.4664], ["C", 0.6667, 0.1667, 0.4664], ["C", 0.8333, 0.5, 0.4664], ["C", 0.0, 0.8333, 0.4664], ["C", 0.0, 0.3333, 0.4664], ["Si", 0.1667, 0.6667, 0.4259], ["Si", 0.3333, 0.0, 0.4259], ["Si", 0.1667, 0.1667, 0.4259], ["Si", 0.3333, 0.5, 0.4259], ["Si", 0.5, 0.8333, 0.4259], ["Si", 0.5, 0.3333, 0.4259], ["Si", 0.6667, 0.6667, 0.4259], ["Si", 0.8333, 0.0, 0.4259], ["Si", 0.6667, 0.1667, 0.4259], ["Si", 0.8333, 0.5, 0.4259], ["Si", 0.0, 0.8333, 0.4259], ["Si", 0.0, 0.3333, 0.4259], ["C", 1.0, 0.5, 0.4125], ["C", 0.1667, 0.8333, 0.4125], ["C", 0.0, 0.0, 0.4125], ["C", 0.1667, 0.3333, 0.4125], ["C", 0.3333, 0.6667, 0.4125], ["C", 0.3333, 0.1667, 0.4125], ["C", 0.5, 0.5, 0.4125], ["C", 0.6667, 0.8333, 0.4125], ["C", 0.5, 1.0, 0.4125], ["C", 0.6667, 0.3333, 0.4125], ["C", 0.8333, 0.6667, 0.4125], ["C", 0.8333, 0.1667, 0.4125], ["Si", 1.0, 0.5, 0.3719], ["Si", 0.1667, 0.8333, 0.3719], ["Si", 0.0, 0.0, 0.3719], ["Si", 0.1667, 0.3333, 0.3719], ["Si", 0.3333, 0.6667, 0.3719], ["Si", 0.3333, 0.1667, 0.3719], ["Si", 0.5, 0.5, 0.3719], ["Si", 0.6667, 0.8333, 0.3719], ["Si", 0.5, 1.0, 0.3719], ["Si", 0.6667, 0.3333, 0.3719], ["Si", 0.8333, 0.6667, 0.3719], ["Si", 0.8333, 0.1667, 0.3719], ["C", 0.1667, 0.6667, 0.3584], ["C", 0.3333, 0.0, 0.3584], ["C", 0.1667, 0.1667, 0.3584], ["C", 0.3333, 0.5, 0.3584], ["C", 0.5, 0.8333, 0.3584], ["C", 0.5, 0.3333, 0.3584], ["C", 0.6667, 0.6667, 0.3584], ["C", 0.8333, 0.0, 0.3584], ["C", 0.6667, 0.1667, 0.3584], ["C", 0.8333, 0.5, 0.3584], ["C", 0.0, 0.8333, 0.3584], ["C", 0.0, 0.3333, 0.3584], ["H", 0.1667, 0.6667, 0.3354], ["H", 0.3333, 0.0, 0.3354], ["H", 0.1667, 0.1667, 0.3354], ["H", 0.3333, 0.5, 0.3354], ["H", 0.5, 0.8333, 0.3354], ["H", 0.5, 0.3333, 0.3354], ["H", 0.6667, 0.6667, 0.3354], ["H", 0.8333, 0.0, 0.3354], ["H", 0.6667, 0.1667, 0.3354], ["H", 0.8333, 0.5, 0.3354], ["H", 0.0, 0.8333, 0.3354], ["H", 0.0, 0.3333, 0.3354], ["Si", 0.0008, 0.4976, 0.9998], ["Si", 0.1662, 0.8331, 0.0004], ["Si", 0.9971, 0.994, 0.9988], ["Si", 0.1673, 0.3312, 0.9982], ["Si", 0.3325, 0.6627, 0.0008], ["Si", 0.3336, 0.1632, 0.0002], ["Si", 0.4998, 0.495, 0.0003], ["Si", 0.6663, 0.829, 0.9997], ["Si", 0.4994, 0.9948, 0.0005], ["Si", 0.6675, 0.332, 0.0005], ["Si", 0.8326, 0.6636, 0.0006], ["Si", 0.8305, 0.1602, 0.9978], ["C", 0.1661, 0.6648, 0.0134], ["C", 0.3335, 0.9978, 0.0137], ["C", 0.165, 0.1634, 0.0122], ["C", 0.3325, 0.4957, 0.0132], ["C", 0.5001, 0.8291, 0.0137], ["C", 0.5002, 0.3297, 0.0135], ["C", 0.6658, 0.6633, 0.0135], ["C", 0.8325, 0.9969, 0.0125], ["C", 0.6675, 0.1646, 0.0128], ["C", 0.8341, 0.4974, 0.0134], ["C", 0.9989, 0.831, 0.0135], ["C", 0.9989, 0.3289, 0.0116], ["Si", 0.1664, 0.6664, 0.054], ["Si", 0.3333, 0.9997, 0.0541], ["Si", 0.166, 0.1661, 0.0534], ["Si", 0.3329, 0.4989, 0.0538], ["Si", 0.5001, 0.8324, 0.054], ["Si", 0.5, 0.3326, 0.0541], ["Si", 0.6663, 0.6662, 0.054], ["Si", 0.8332, 0.9996, 0.0535], ["Si", 0.6672, 0.1665, 0.0537], ["Si", 0.8336, 0.4995, 0.054], ["Si", 0.9997, 0.8332, 0.054], ["Si", 0.9996, 0.3321, 0.0532], ["C", 0.1667, 0.5, 0.0674], ["C", 0.3333, 0.8333, 0.0674], ["C", 0.1667, 1.0, 0.0674], ["C", 0.3333, 0.3333, 0.0674], ["C", 0.5, 0.6667, 0.0674], ["C", 0.5, 0.1667, 0.0674], ["C", 0.6667, 0.5, 0.0674], ["C", 0.8333, 0.8333, 0.0674], ["C", 0.6667, 1.0, 0.0674], ["C", 0.8333, 0.3333, 0.0674], ["C", 0.0, 0.6667, 0.0674], ["C", 0.0, 0.1667, 0.0674], ["Si", 0.1667, 0.5, 0.108], ["Si", 0.3333, 0.8333, 0.108], ["Si", 0.1667, 1.0, 0.108], ["Si", 0.3333, 0.3333, 0.108], ["Si", 0.5, 0.6667, 0.108], ["Si", 0.5, 0.1667, 0.108], ["Si", 0.6667, 0.5, 0.108], ["Si", 0.8333, 0.8333, 0.108], ["Si", 0.6667, 1.0, 0.108], ["Si", 0.8333, 0.3333, 0.108], ["Si", 0.0, 0.6667, 0.108], ["Si", 0.0, 0.1667, 0.108], ["C", 0.1667, 0.6667, 0.1216], ["C", 0.3333, 0.0, 0.1216], ["C", 0.1667, 0.1667, 0.1216], ["C", 0.3333, 0.5, 0.1216], ["C", 0.5, 0.8333, 0.1216], ["C", 0.5, 0.3333, 0.1216], ["C", 0.6667, 0.6667, 0.1216], ["C", 0.8333, 0.0, 0.1216], ["C", 0.6667, 0.1667, 0.1216], ["C", 0.8333, 0.5, 0.1216], ["C", 0.0, 0.8333, 0.1216], ["C", 0.0, 0.3333, 0.1216], ["Si", 0.1667, 0.6667, 0.1621], ["Si", 0.3333, 0.0, 0.1621], ["Si", 0.1667, 0.1667, 0.1621], ["Si", 0.3333, 0.5, 0.1621], ["Si", 0.5, 0.8333, 0.1621], ["Si", 0.5, 0.3333, 0.1621], ["Si", 0.6667, 0.6667, 0.1621], ["Si", 0.8333, 0.0, 0.1621], ["Si", 0.6667, 0.1667, 0.1621], ["Si", 0.8333, 0.5, 0.1621], ["Si", 0.0, 0.8333, 0.1621], ["Si", 0.0, 0.3333, 0.1621], ["C", 1.0, 0.5, 0.1755], ["C", 0.1667, 0.8333, 0.1755], ["C", 0.0, 0.0, 0.1755], ["C", 0.1667, 0.3333, 0.1755], ["C", 0.3333, 0.6667, 0.1755], ["C", 0.3333, 0.1667, 0.1755], ["C", 0.5, 0.5, 0.1755], ["C", 0.6667, 0.8333, 0.1755], ["C", 0.5, 1.0, 0.1755], ["C", 0.6667, 0.3333, 0.1755], ["C", 0.8333, 0.6667, 0.1755], ["C", 0.8333, 0.1667, 0.1755], ["Si", 1.0, 0.5, 0.2161], ["Si", 0.1667, 0.8333, 0.2161], ["Si", 0.0, 0.0, 0.2161], ["Si", 0.1667, 0.3333, 0.2161], ["Si", 0.3333, 0.6667, 0.2161], ["Si", 0.3333, 0.1667, 0.2161], ["Si", 0.5, 0.5, 0.2161], ["Si", 0.6667, 0.8333, 0.2161], ["Si", 0.5, 1.0, 0.2161], ["Si", 0.6667, 0.3333, 0.2161], ["Si", 0.8333, 0.6667, 0.2161], ["Si", 0.8333, 0.1667, 0.2161], ["C", 0.1667, 0.6667, 0.2296], ["C", 0.3333, 0.0, 0.2296], ["C", 0.1667, 0.1667, 0.2296], ["C", 0.3333, 0.5, 0.2296], ["C", 0.5, 0.8333, 0.2296], ["C", 0.5, 0.3333, 0.2296], ["C", 0.6667, 0.6667, 0.2296], ["C", 0.8333, 0.0, 0.2296], ["C", 0.6667, 0.1667, 0.2296], ["C", 0.8333, 0.5, 0.2296], ["C", 0.0, 0.8333, 0.2296], ["C", 0.0, 0.3333, 0.2296], ["H", 0.1667, 0.6667, 0.2526], ["H", 0.3333, 0.0, 0.2526], ["H", 0.1667, 0.1667, 0.2526], ["H", 0.3333, 0.5, 0.2526], ["H", 0.5, 0.8333, 0.2526], ["H", 0.5, 0.3333, 0.2526], ["H", 0.6667, 0.6667, 0.2526], ["H", 0.8333, 0.0, 0.2526], ["H", 0.6667, 0.1667, 0.2526], ["H", 0.8333, 0.5, 0.2526], ["H", 0.0, 0.8333, 0.2526], ["H", 0.0, 0.3333, 0.2526], ["O", 0.6614, 0.9969, 0.6697], ["O", 0.149, 0.8984, 0.8691], ["Zn", 0.6573, 0.1653, 0.9446], ["O", 0.6429, 0.2176, 0.738], ["Zn", 0.7054, 0.0868, 0.7502], ["Hf", 0.6467, 0.3416, 0.7057], ["O", 0.2449, 0.7747, 0.9128], ["Zn", 0.9716, 0.5621, 0.7472], ["O", 0.6176, 0.1722, 0.8023], ["Zn", 0.2188, 0.5659, 0.7262], ["Hf", 0.6709, 0.681, 0.6518], ["Zn", 0.0664, 0.7018, 0.8866], ["Zn", 0.4887, 0.3314, 0.6482], ["O", 0.3753, 0.7416, 0.8583], ["O", 0.832, 0.6543, 0.9656], ["Zn", 0.5275, 0.723, 0.7599], ["O", 0.7151, 0.9184, 0.832], ["Zn", 0.4451, 0.4966, 0.7022], ["Zn", 0.7287, 0.08, 0.8126], ["Zn", 0.2498, 0.7025, 0.79], ["O", 0.1269, 0.2047, 0.735], ["Zn", 0.2092, 0.4436, 0.9288], ["O", 0.0393, 0.5623, 0.8556], ["Zn", 0.9891, 0.3271, 0.6936], ["Zn", 0.6869, 0.5399, 0.7684], ["Zn", 0.1689, 0.2651, 0.8746], ["O", 0.43, 0.7271, 0.7949], ["Zn", 0.51, 0.1915, 0.7703], ["O", 0.9861, 0.6801, 0.6757], ["O", 0.3455, 0.6717, 0.6232], ["O", 0.1737, 0.0207, 0.6729], ["O", 0.3699, 0.5318, 0.7392], ["Zn", 0.4944, 0.3279, 0.9423], ["Zn", 0.3504, 0.3553, 0.8164], ["O", 0.9919, 0.9866, 0.9631], ["O", 0.1687, 0.8491, 0.6246], ["O", 0.6291, 0.9299, 0.902], ["O", 0.6785, 0.3472, 0.624], ["Zn", 0.003, 0.6412, 0.8182], ["O", 0.5011, 0.5103, 0.6237], ["O", 0.8666, 0.1375, 0.7748], ["O", 0.3281, 0.6545, 0.9655], ["O", 0.3648, 0.8649, 0.6762], ["Zn", 0.5166, 0.7369, 0.8305], ["O", 0.9161, 0.7731, 0.8326], ["Zn", 0.6646, 0.1641, 0.649], ["Zn", 0.1657, 0.1762, 0.6482], ["Zn", 0.4212, 0.778, 0.8997], ["Hf", 0.295, 0.5054, 0.6515], ["O", 0.0058, 0.503, 0.964], ["Zn", 0.8866, 0.7868, 0.9358], ["Zn", 0.0198, 0.1861, 0.8164], ["O", 0.1075, 0.3919, 0.8928], ["Zn", 0.5282, 0.9159, 0.701], ["Zn", 0.495, 0.8516, 0.6448], ["Zn", 0.8096, 0.8373, 0.8055], ["O", 0.8053, 0.5291, 0.7998], ["Zn", 0.926, 0.3515, 0.8721], ["O", 0.7958, 0.5477, 0.7312], ["Zn", 0.0816, 0.075, 0.7019], ["O", 0.0086, 0.0045, 0.7968], ["O", 0.6749, 0.5066, 0.6719], ["O", 0.3145, 0.4295, 0.8517], ["Hf", 0.3192, 0.3082, 0.7536], ["O", 0.4005, 0.5885, 0.9123], ["O", 0.0446, 0.0916, 0.8525], ["O", 0.4878, 0.3689, 0.7241], ["Zn", 0.7299, 0.5869, 0.8354], ["O", 0.4857, 0.1221, 0.9205], ["Zn", 0.1603, 0.1474, 0.9457], ["O", 0.2023, 0.8367, 0.8133], ["O", 0.9987, 0.5052, 0.6231], ["O", 0.8247, 0.3575, 0.6804], ["O", 0.1698, 0.7311, 0.7319], ["O", 0.9934, 0.0061, 0.6245], ["O", 0.3348, 0.1744, 0.6239], ["O", 0.0155, 0.4113, 0.7323], ["O", 0.6669, 0.8205, 0.9641], ["O", 0.6715, 0.3388, 0.9642], ["Zn", 0.8841, 0.733, 0.7077], ["O", 0.3351, 0.3594, 0.6703], ["O", 0.8157, 0.1461, 0.9621], ["Zn", 0.3872, 0.1649, 0.8897], ["O", 0.8827, 0.6125, 0.9091], ["O", 0.3352, 0.1633, 0.9646], ["O", 0.6947, 0.7213, 0.7749], ["O", 0.5022, 0.9907, 0.9659], ["O", 0.2094, 0.1576, 0.9054], ["O", 0.4669, 0.0717, 0.8632], ["O", 0.5251, 0.2001, 0.6745], ["Hf", 0.1202, 0.9684, 0.8277], ["Zn", 0.3208, 0.8837, 0.8495], ["Zn", 0.337, 0.0133, 0.6534], ["O", 0.8633, 0.9017, 0.9073], ["Zn", 0.8471, 0.0356, 0.6527], ["O", 0.6785, 0.3929, 0.849], ["O", 0.775, 0.2864, 0.9013], ["O", 0.3114, 0.1588, 0.8284], ["Zn", 0.7966, 0.361, 0.8158], ["O", 0.8245, 0.6601, 0.6236], ["Zn", 0.1758, 0.7229, 0.6862], ["Zn", 0.0221, 0.8598, 0.6497], ["O", 0.1778, 0.5281, 0.6824], ["O", 0.4946, 0.0112, 0.623], ["O", 0.8344, 0.825, 0.6746], ["Zn", 0.1695, 0.67, 0.9472], ["Zn", 0.5126, 0.2145, 0.8328], ["Zn", 0.2139, 0.5429, 0.8599], ["O", 0.6178, 0.6607, 0.8565], ["Zn", 0.8442, 0.4982, 0.9439], ["Zn", 0.4744, 0.5132, 0.8815], ["Zn", 0.0386, 0.3491, 0.7698], ["Zn", 0.7174, 0.4319, 0.8898], ["Zn", 0.3375, 0.9651, 0.9419], ["O", 0.5, 0.4884, 0.9651], ["O", 0.3131, 0.1076, 0.7567], ["O", 0.1741, 0.3449, 0.623], ["Zn", 0.5009, 0.6548, 0.9478], ["O", 0.8211, 0.1643, 0.6239], ["O", 0.4931, 0.652, 0.6735], ["O", 0.0073, 0.1735, 0.6769], ["O", 0.1683, 0.8375, 0.9652], ["O", 0.005, 0.9057, 0.731], ["Zn", 0.6148, 0.0977, 0.8897], ["O", 0.5191, 0.3807, 0.9017], ["O", 0.6633, 0.8254, 0.6231], ["Zn", 0.1934, 0.9207, 0.7403], ["O", 0.0599, 0.545, 0.7846], ["O", 0.487, 0.3759, 0.7847], ["O", 0.573, 0.8969, 0.7384], ["O", 0.8938, 0.2615, 0.8327], ["Hf", 0.8594, 0.5074, 0.6504], ["Zn", 0.045, 0.9809, 0.888], ["Zn", 0.9795, 0.0383, 0.7574], ["O", 0.1697, 0.3245, 0.9623], ["Zn", 0.729, 0.8635, 0.873], ["Zn", 0.7724, 0.9792, 0.9362], ["O", 0.1885, 0.3185, 0.7896]]}, "definitions": "The barrier for holes is the channel's valence edge less the insulator's, and that for electrons is the insulator's conduction edge less the channel's. By our own rule, the glass's valence edge passes over one filled level for every 20 anions, which in oxides usually puts it 0.2 to 0.7 eV under the highest, and with nitrogen can put it further. Its conduction edge passes over up to as many empty levels that are spread over fewer than ten atoms.", "run_times": ["r²SCAN and HSE06 on the channel's crystal (8 atoms): 8 s on 16 vCPUs (Intel Xeon).", "melt, quench and vibrations of the glass with PET-MAD, 6 runs (134 atoms): 1,139 to 3,505 s each on 4 vCPUs (AMD EPYC, Intel Xeon).", "r²SCAN relaxation of the glass in the DFT code, 6 runs (134 atoms): 157 to 312 s each on 16 vCPUs (AMD EPYC, Intel Xeon).", "levels of the glass in the DFT code, once with HSE06 and twice with dielectric-dependent PBE0, 6 runs (134 atoms): 590 to 1,061 s each on 16 vCPUs (AMD EPYC, Intel Xeon).", "melt and quench of the insulator on the channel with PET-MAD, 10 runs (306 atoms): 820 to 2,465 s each on 16 vCPUs (AMD EPYC, Intel Xeon).", "r²SCAN relaxation of the stack in the DFT code, 10 runs (402 atoms): 261 to 783 s each on 16 vCPUs (AMD EPYC, Intel Xeon)."]}